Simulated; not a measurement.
{"formula": "Sc3AgN", "space_group": "Pm-3m", "property": "a calculation that gave no result", "of": {"calculation": "magnetocrystalline anisotropy", "settings": {"functional": "r2SCAN", "self-consistent": false}}, "method": {"name": "magnetocrystalline anisotropy, for the crystal as relaxed in r²SCAN", "program": "dft"}, "caution": "The crystal's structure or ground state is in some doubt; see the notes after the results.", "structure": {"cell": {"a": 4.422}, "sites": [["Sc", "3c", 0, 0.5, 0.5], ["Ag", "1a", 0, 0, 0], ["N", "1b", 0.5, 0.5, 0.5]], "relaxed_in": "r²SCAN", "starting_structure": "a calculated one from the Open Quantum Materials Database"}, "ground_state": {"method": "r²SCAN", "program": "dft", "energy_above_hull_meV_per_atom": 26, "magnetic_order": "ferromagnetic"}, "notes_on_the_results": {"notes": ["No orbital moments are given, since the spins' response to spin–orbit coupling could not be solved. By its cubic symmetry the crystal has no anisotropy of second order.", "The remaining notes are on the crystal's structure and ground state.", "The crystal lies 26 meV per atom above another structure of this formula, one from OQMD in space group C2/m.", "DFT often gives a metal weak moments that the real one lacks, so this one's may not be real."]}, "run_times": {"this_calculation": ["r²SCAN single point with force-theorem magnetic anisotropy, stopped by an error (5 atoms, 500 k-points, spin-polarised): 8 s on 16 vCPUs (Intel Xeon)."]}}